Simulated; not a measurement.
{"formula": "Sb2Te2Se", "space_group": "R-3m", "property": "the elastic constants, and the bulk, shear and Young's moduli, in a hybrid", "method": {"name": "small strains in a hybrid, starting from the crystal as relaxed in PBE0", "program": "dft", "run_in": "PBE0", "as_run": ["The DFT code strained the relaxed crystal in PBE0. Its stresses are corrected for a coarse k-mesh by runs of r²SCAN."], "by_quantity": ["bulk modulus: PBE0, Hill's mean"], "in_general": "The crystal is strained slightly along each independent direction, in the hybrid that relaxed it and its own magnetic order. Each cell's atoms are relaxed on a coarse k-mesh, and r²SCAN's change of stress on a fine one corrects for that, except in a magnetic or correlated insulator, or where a strain nearly closes r²SCAN's gap. The moduli are Hill's means at 0 K. The DFT code relaxes the crystal and each strained cell's atoms, and gives the stresses. Our own scripts combine them and fit the constants.", "caveats": ["Those differ slightly, which adds to the error of any difference between the runs, and can by itself fail a check."]}, "notes": ["The DFT code strained the relaxed crystal in PBE0. Its stresses are corrected for a coarse k-mesh by runs of r²SCAN."], "caution": "Some of these results are doubtful; see the notes after them.", "structure": {"cell": {"a": 4.192, "c": 31.749}, "sites": [["Sb", "6c", 0, 0, 0.3897], ["Te", "6c", 0, 0, 0.223], ["Se", "3a", 0, 0, 0]], "relaxed_in": "PBE0", "starting_structure": "a measured one from the Crystallography Open Database"}, "values": {"bulk_modulus_in_GPa": 19, "shear_modulus_in_GPa": 11, "Young's_modulus_in_GPa": 27}, "notes_on_the_results": {"notes": ["Elastic constants in GPa (atoms relaxed under strains of about 1%, x along a and y in the plane of a and b): C₁₁ = 73.9, C₁₂ = 18.0, C₁₃ = 7.8, C₃₃ = 13.9, C₄₄ = 3.3, C₁₄ = −1.7.", "A polycrystal, by Hill's mean: bulk modulus 19.3 GPa, shear modulus 10.7 GPa, Young's modulus 27.1 GPa, Poisson's ratio 0.27. The crystal is so anisotropic that the mean is only a rough guide, since Reuss's and Voigt's bounds put the bulk modulus between 13.1 and 25.4 GPa and the shear modulus between 6.0 and 15.4 GPa.", "Held at PBE0's lattice and not its own, and with its atoms relaxed, r²SCAN gives a bulk modulus of 21.5 GPa and a shear modulus of 13.7 GPa."]}, "run_times": {"this_calculation": ["r²SCAN relaxation in a fixed cell for the elastic constants, 5 runs (5 atoms, 16×16×16 k-mesh): from 42 s (4 steps) to 2.2 min (5 steps) on 16 vCPUs (AMD EPYC), summing to 8.3 min.", "PBE0 relaxation in a fixed cell for the elastic constants, 4 runs (5 atoms, 64 k-points, 4 steps): 24 to 36 s each on 16 vCPUs (AMD EPYC), summing to 1.9 min.", "r²SCAN single point for the elastic constants, 4 runs (5 atoms, 64 k-points): 4 to 8 s each on 4 vCPUs (AMD EPYC), summing to 22 s.", "r²SCAN single point for the elastic constants, 4 runs (5 atoms, 16×16×16 k-mesh): 26 to 71 s each on 16 vCPUs, summing to 3.1 min.", "Together these used 3.6 vCPU-hours."]}}